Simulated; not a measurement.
{"formula": "MgZnSe2", "space_group": "P-4m2", "property": "a dopant's or impurity's charge states, levels and formation energy", "of": {"defect": "interstitial Cr"}, "series": ["Guests between the atoms in MgZnSe2 (P-4m2)", "Cr between the atoms in different crystals"], "results": {"r²SCAN+rVV10": {"method": {"name": "r²SCAN+rVV10 supercell at one k-point, searched from several starting structures in PBEsol, corrected for its size, and set against HSE06's band edges, with the energies of the states that are stable or nearly so from a larger supercell of 96 atoms", "program": "VASP 6.6.1 for the supercells and the alignment of the band edges, and our DFT code for the host's permittivities, gap in HSE06 and competing phases, with our own scripts for the search, the relaxations and the size correction", "known_error": "As it's run here, against 10 measured levels of interstitials (all in Si or Ge), this method was 0.08 eV off on average, or 7% of the gap (18% at worst), where guessing mid-gap is 27% off. Any that it didn't find in the gap (2) count as at its edge. That passed our mark. The tests of the method as it's run here weren't blind: the calculation, and our rules for which values count, were refined after results on those cases had been seen, though nothing was fitted to them. Formation energies were checked only for 8 interstitial 3d metals in Si, and were 0.43 eV (16%) from measured ones on average, and mostly too low.", "formation_energies": "They are VASP's, all raised by 0.04 eV, which is our DFT code's difference from it on single points at a charge of +1, each with its own elements. That is because VASP's PAW files here are lighter."}, "values": {"host_band_gap_in_HSE06_eV": 2.94, "stable_charges": [3, 2, 1, 0], "further_charges_may_be_stable": true, "transition_levels": [{"charges": "+3/+2", "above_valence_band_eV": 0.05, "below_conduction_band_eV": 2.89}, {"charges": "+2/+1", "above_valence_band_eV": 0.8, "below_conduction_band_eV": 2.14}, {"charges": "+1/0", "above_valence_band_eV": 2.86, "below_conduction_band_eV": 0.08}], "formation_energy_with_fermi_level_at_valence_band_top_eV": {"+4": -0.31, "+3": -0.88, "+2": -0.83, "+1": -0.03, "0": 2.83}, "formation_energy_with_fermi_level_in_mid_gap_eV": 1.44, "growth_for_these_energies": {"favours_the_defect": "most", "chemical_potentials_from_elements_at_0_K_eV": {"Cr": 0.0}, "in_equilibrium_with": ["elemental Cr"]}, "unpaired_electrons": {"+3": 3, "+2": 4, "+1": 5, "0": 4}, "capture_of_a_carrier": {"charge_before": 2, "captures": "electron", "zero_phonon_line_eV": 2.14, "relaxation_energy_eV": 0.67, "mean_phonon_energy_meV": null, "huang_rhys_factor": null, "classical_barrier_to_nonradiative_capture_eV": null, "emission_peak_if_radiative_eV": 1.47, "emission_width_at_300_K_eV": null}}, "bader_charges": {"method": "Bader's partition of r²SCAN+rVV10's density in our DFT code, on VASP's structures and spins, in units of e. They are usually much smaller than formal charges.", "by_the_cell's_charge": {"+3": {"guest": 1.24, "nearest_neighbours": [{"element": "Mg", "count": 2, "mean_charge": 1.65, "in_the_perfect_crystal": 1.65}, {"element": "Zn", "count": 2, "mean_charge": 0.84, "in_the_perfect_crystal": 0.85}, {"element": "Se", "count": 6, "mean_charge": -1.16, "in_the_perfect_crystal": -1.25}]}, "+2": {"guest": 1.07, "nearest_neighbours": [{"element": "Mg", "count": 2, "mean_charge": 1.65, "in_the_perfect_crystal": 1.65}, {"element": "Zn", "count": 2, "mean_charge": 0.82, "in_the_perfect_crystal": 0.85}, {"element": "Se", "count": 6, "mean_charge": -1.22, "in_the_perfect_crystal": -1.25}]}, "+1": {"guest": 0.75, "nearest_neighbours": [{"element": "Mg", "count": 2, "mean_charge": 1.65, "in_the_perfect_crystal": 1.65}, {"element": "Zn", "count": 4, "mean_charge": 0.83, "in_the_perfect_crystal": 0.85}, {"element": "Se", "count": 4, "mean_charge": -1.26, "in_the_perfect_crystal": -1.25}]}, "0": {"guest": 0.74, "nearest_neighbours": [{"element": "Mg", "count": 1, "mean_charge": 1.65, "in_the_perfect_crystal": 1.65}, {"element": "Zn", "count": 2, "mean_charge": 0.59, "in_the_perfect_crystal": 0.85}, {"element": "Se", "count": 4, "mean_charge": -1.3, "in_the_perfect_crystal": -1.25}]}}}, "second_code": {"method": "Our DFT code repeated the stable states in r²SCAN+rVV10 as single points on VASP's structures and spins, with its own PAW files and its own energies of the elements. It then searched each for a lower electronic state, with the spin free and the atoms held. The structures, the band edges, any change in a larger supercell and any hydrogen-like estimate are taken from the first calculation, so those aren't checked.", "levels_above_valence_band": {"(+3/+2)": {"VASP_eV": 0.05, "dft_eV": 0.08, "difference_as_percent_of_the_gap": 1.0}, "(+2/+1)": {"VASP_eV": 0.8, "dft_eV": 0.85, "difference_as_percent_of_the_gap": 1.6}, "(+1/0)": {"VASP_eV": 2.86, "dft_eV": 2.85, "difference_as_percent_of_the_gap": -0.4}}, "formation_energy_from_the_elements_in_mid_gap": {"VASP_eV": 1.4, "dft_eV": 1.44, "difference_as_percent": 3.0}, "search_by_charge": {"+3": "It found no state more than 0.05 eV lower.", "+2": "It found no state more than 0.05 eV lower.", "+1": "It found no state more than 0.05 eV lower.", "0": "It found no state more than 0.05 eV lower."}}}, "HSE06": {"method": {"name": "HSE06 supercell at one k-point, with the atoms relaxed from where r²SCAN+rVV10 left them after a search in PBEsol, and corrected for its size, with r²SCAN+rVV10's changes of energy in a larger supercell of 96 atoms", "program": "Our DFT code, after the semilocal runs in VASP 6.6.1, with our own scripts for the search, the relaxations and the size correction", "known_error": "As it's run here, against 9 measured levels of interstitials (all in Si or Ge), this method was 0.13 eV off on average, or 12% of the gap (28% at worst), where guessing mid-gap is 26% off. Any that it didn't find in the gap (2) count as at its edge. That missed our pass mark, since it lacked over a fifth of the levels. It gave no value for 1 more. The tests of the method as it's run here weren't blind: the calculation, and our rules for which values count, were refined after results on those cases had been seen, though nothing was fitted to them."}, "values": {"host_band_gap_eV": 2.94, "stable_charges": [2, 1, 0], "further_charges_may_be_stable": true, "transition_levels": [{"charges": "+2/+1", "above_valence_band_eV": 0.89, "below_conduction_band_eV": 2.05}, {"charges": "+1/0", "above_valence_band_eV": null, "below_conduction_band_eV": null}], "capture_of_a_carrier": {"charge_before": 2, "captures": "electron", "zero_phonon_line_eV": 2.05, "relaxation_energy_eV": 0.71, "mean_phonon_energy_meV": null, "huang_rhys_factor": null, "classical_barrier_to_nonradiative_capture_eV": null, "emission_peak_if_radiative_eV": 1.34, "emission_width_at_300_K_eV": null}}, "second_code": {"method": "For a random sample, VASP repeated this study in HSE06 with its own PAW files, from the same structures of r²SCAN's, which it relaxed. It shares the host's gap, the step from the supercell's k-point to the valence-band top, the permittivity and r²SCAN's changes in a larger supercell. It tried only the spins that r²SCAN had, and made no search for a lower state.", "levels_above_valence_band": {"(+2/+1)": {"dft_eV": 0.89, "VASP_eV": 0.86, "difference_as_percent_of_the_gap": -0.9}}}}, "DD-RSH-CAM": {"method": {"name": "DD-RSH-CAM supercell at one k-point, with the atoms relaxed from where r²SCAN+rVV10 left them after a search in PBEsol, and corrected for its size, with r²SCAN+rVV10's changes of energy in a larger supercell of 96 atoms", "program": "Our DFT code, after the semilocal runs in VASP 6.6.1, with our own scripts for the search, the relaxations and the size correction", "known_error": "As it's run here, against 9 measured levels of interstitials (all in Si or Ge), this method was 0.23 eV off on average, or 20% of the gap (54% at worst), and mostly too high, where guessing mid-gap is 26% off. Any that it didn't find in the gap (2) count as at its edge. That missed our pass mark, since it lacked over a fifth of the levels. It gave no value for 1 more. The tests of the method as it's run here weren't blind: the calculation, and our rules for which values count, were refined after results on those cases had been seen, though nothing was fitted to them."}, "values": {"host_band_gap_eV": 3.75, "stable_charges": [2, 1, 0], "further_charges_may_be_stable": true, "transition_levels": [{"charges": "+2/+1", "above_valence_band_eV": 1.61, "below_conduction_band_eV": 2.14}, {"charges": "+1/0", "above_valence_band_eV": null, "below_conduction_band_eV": null}], "capture_of_a_carrier": {"charge_before": 2, "captures": "electron", "zero_phonon_line_eV": 2.14, "relaxation_energy_eV": 0.64, "mean_phonon_energy_meV": null, "huang_rhys_factor": null, "classical_barrier_to_nonradiative_capture_eV": null, "emission_peak_if_radiative_eV": 1.5, "emission_width_at_300_K_eV": null}}, "second_code": {"method": "For a random sample, VASP repeated this study in DD-RSH-CAM with its own PAW files, from the same structures of r²SCAN's, which it relaxed. It shares the host's gap, the step from the supercell's k-point to the valence-band top, the permittivity and r²SCAN's changes in a larger supercell. It tried only the spins that r²SCAN had, and made no search for a lower state."}}}, "agreement": "The functionals r²SCAN+rVV10, HSE06 and DD-RSH-CAM agree that this defect can turn positive (a donor level), but not on its charges: in r²SCAN+rVV10 it is stable at a charge of +3, +2, +1 and 0; in HSE06 and DD-RSH-CAM at +2, +1 and 0. A level counts here however deep it is, and needn't dope the crystal. Further charges may be stable in each. The one level that can be compared is (+2/+1): r²SCAN+rVV10, HSE06 and DD-RSH-CAM put it 27%, 30% and 43% of the way up their gaps, and differ by 16% of the gap. Levels that aren't settled in HSE06 and DD-RSH-CAM are left out of this comparison, and may differ more. These results aren't independent: the hybrids start from r²SCAN+rVV10's structures and spins, or from each other's, and try no other charge, and r²SCAN+rVV10 takes HSE06's band edges.", "formation_energy_from_the_elements_in_mid_gap": {"about": "The guest comes from its element at 0 K, and any atom that it replaces returns to its own, so no compound limits their chemical potentials. The Fermi level is in the middle of HSE06's gap, and each method has its own lowest charge there. The elements have r²SCAN's structures and magnetic orders in each method, but for weak moments and moves worth under 0.05 eV, and any change that r²SCAN found in a larger supercell is added in each. Unless it's noted otherwise, the r²SCAN and rev-vdW-DF2 values are VASP's, shifted by our DFT code's difference from it on single points in r²SCAN. The HSE06 value comes from the same code and supercells as its levels, with no dispersion forces. The rev-vdW-DF2 value comes from single points in VASP on r²SCAN's structures and spins, at each charge within 0.5 eV of the lowest in r²SCAN. HSE06's and rev-vdW-DF2's formation energies haven't been checked against measurements.", "r²SCAN+rVV10": {"program": "VASP, shifted towards our DFT code", "charge": 1, "energy_eV": 1.44}, "HSE06": {"no_value": "It isn't settled in this method."}, "rev-vdW-DF2": {"program": "VASP, shifted towards our DFT code", "charge": 1, "energy_eV": 2.02}, "agreement": {"on_the_sign": "they agree", "spread_eV": 0.58, "spread_as_percent_of_the_mean_size": 34}}, "explaining_quantities": {"about": "These are for the first supercell, and the charges that came out stable, except those whose energy is only an estimate. Each functional relaxes from the last one's structure, and stops once it's predicted to gain under 8 meV more (16 in r²SCAN, after its first step), so distances may be a few hundredths of an Å off its own minimum, or still the last one's. One k-point can split bonds that should be equal, by as much as 6% for a soft centre in a narrow gap, and so a splitting of that size doesn't show a real distortion. A guest's move off its site may be false too. Orbitals are Kohn–Sham ones at the supercell's one k-point, which misses the band edges, and count from that functional's own valence-band top with no correction for the cell's charge, so they aren't transition levels. The nearest atoms needn't all be bonded.", "host_band_edges_on_r²SCAN+rVV10's_structure_with_the_mean_potentials_aligned": {"r²SCAN+rVV10": {"valence_band_top_eV": 0.0, "conduction_band_bottom_eV": 2.42}, "HSE06": {"valence_band_top_eV": -0.35, "conduction_band_bottom_eV": 2.6}}, "host_static_permittivity_in_r²SCAN_principal_values": [7.8, 8.1, 8.1], "r²SCAN+rVV10": {"moments_and_shares": "within VASP's atomic spheres", "by_charge": {"+3": {"nearest_atoms_Å": {"Se": [2.66, 2.67, 2.68, 2.7, 2.71, 2.8], "Zn": [2.82, 2.82], "Mg": [2.92, 2.94]}, "largest_move_of_a_host_atom_Å": 0.42, "the_cell's_moment_μB": 3, "moment_on_the_guest_μB": 2.95, "highest_filled_orbital": {"eV": -0.34, "percent_on_the_guest": 1}, "lowest_empty_orbital": {"eV": 0.66, "percent_on_the_guest": 64}}, "+2": {"nearest_atoms_Å": {"Se": [2.66, 2.67, 2.79, 2.8, 2.81, 2.99], "Zn": [2.74, 2.75], "Mg": [2.88, 2.9]}, "largest_move_of_a_host_atom_Å": 0.37, "the_cell's_moment_μB": 4, "moment_on_the_guest_μB": 3.42, "highest_filled_orbital": {"eV": 0.58, "percent_on_the_guest": 68}, "lowest_empty_orbital": {"eV": 1.2, "percent_on_the_guest": 72}}, "+1": {"no_atom_moved_in_this_functional": true, "nearest_atoms_Å": {"Se": [2.54, 2.54, 2.55, 2.55], "Zn": [2.92, 2.94, 2.94, 2.97], "Mg": [3.04, 3.06]}, "largest_move_of_a_host_atom_Å": 0.15, "the_cell's_moment_μB": 5, "moment_on_the_guest_μB": 3.69, "highest_filled_orbital": {"eV": 1.15, "percent_on_the_guest": 78}, "lowest_empty_orbital": {"eV": 3.22, "percent_on_the_guest": 1}}, "0": {"nearest_atoms_Å": {"Zn": [2.43], "Se": [2.47, 2.5, 2.77, 2.81]}, "largest_move_of_a_host_atom_Å": 0.57, "the_cell's_moment_μB": 4, "moment_on_the_guest_μB": 3.45, "highest_filled_orbital": {"eV": 2.24, "percent_on_the_guest": 22}, "lowest_empty_orbital": {"eV": 3.39, "percent_on_the_guest": 4}}}}, "HSE06": {"moments_and_shares": "Hirshfeld's and Voronoi's, in our DFT code", "by_charge": {"+2": {"nearest_atoms_Å": {"Se": [2.64, 2.65, 2.76, 2.78, 2.8, 2.97], "Zn": [2.76, 2.77], "Mg": [2.89, 2.9]}, "largest_move_of_a_host_atom_Å": 0.38, "the_cell's_moment_μB": 4, "moment_on_the_guest_μB": 3.69, "highest_filled_orbital": {"eV": 0.12, "percent_on_the_guest": 37}, "lowest_empty_orbital": {"eV": 2.3, "percent_on_the_guest": 63}}, "+1": {"nearest_atoms_Å": {"Se": [2.54, 2.54, 2.55, 2.55], "Zn": [2.95, 2.95, 2.96, 2.98], "Mg": [3.03, 3.04]}, "largest_move_of_a_host_atom_Å": 0.14, "the_cell's_moment_μB": 5, "moment_on_the_guest_μB": 4.16, "highest_filled_orbital": {"eV": 0.88, "percent_on_the_guest": 61}, "lowest_empty_orbital": {"eV": 3.82, "percent_on_the_guest": 2}}}}, "DD-RSH-CAM": {"moments_and_shares": "Hirshfeld's and Voronoi's, in our DFT code", "by_charge": {"+2": {"nearest_atoms_Å": {"Se": [2.65, 2.66, 2.75, 2.77, 2.8, 2.94], "Zn": [2.79, 2.8], "Mg": [2.89, 2.9]}, "largest_move_of_a_host_atom_Å": 0.38, "the_cell's_moment_μB": 4, "moment_on_the_guest_μB": 3.74, "highest_filled_orbital": {"eV": -0.29, "percent_on_the_guest": 12}, "lowest_empty_orbital": {"eV": 3.98, "percent_on_the_guest": 62}}, "+1": {"nearest_atoms_Å": {"Se": [2.55, 2.55, 2.56, 2.56], "Zn": [2.96, 2.96, 2.97, 2.99], "Mg": [3.03, 3.04]}, "largest_move_of_a_host_atom_Å": 0.14, "the_cell's_moment_μB": 5, "moment_on_the_guest_μB": 4.3, "highest_filled_orbital": {"eV": 0.54, "percent_on_the_guest": 51}, "lowest_empty_orbital": {"eV": 4.63, "percent_on_the_guest": 2}}}}}, "structure": {"host": {"relaxed_in": "r²SCAN+rVV10", "relaxed_by": "our DFT code", "cell": {"a": 4.081, "c": 5.816}, "sites": [["Mg", "1a", 0, 0, 0], ["Zn", "1c", 0.5, 0.5, 0.5], ["Se", "2g", 0, 0.5, 0.2628]], "starting_structure": "an ordered model of a disordered alloy, made by putting other elements into a structure from the Materials Project or the Crystallography Open Database and relaxing it with the learned potential PET-OMat"}, "defect_in_r²SCAN+rVV10": {"supercell_vectors_Å": [[-4.081, -8.161, -5.816], [4.081, -8.161, 5.816], [-8.161, 4.081, 5.816]], "the_16_nearest_atoms_from_the_guest_by_charge_Å": {"+3": [["Se", -0.02, 0.0, 2.66], ["Se", -1.9, 1.88, 0.03], ["Se", -1.92, -1.88, 0.06], ["Se", 1.92, -1.9, 0.01], ["Se", 1.92, 1.91, 0.01], ["Se", 0.01, 0.01, -2.8], ["Zn", 0.03, 2.31, 1.6], ["Zn", 0.02, -2.32, 1.6], ["Mg", -2.34, -0.01, -1.75], ["Mg", 2.36, 0.0, -1.75], ["Mg", -1.97, -4.02, -1.47], ["Zn", -4.08, 1.95, 1.4], ["Mg", 2.07, 0.04, 4.27], ["Mg", -2.02, 4.04, -1.49], ["Zn", 4.1, -1.97, 1.42], ["Mg", 1.98, -4.1, -1.48]], "+2": [["Se", -1.89, 1.87, -0.01], ["Se", 1.9, -1.88, 0.0], ["Zn", 0.09, 2.23, 1.59], ["Zn", -0.05, -2.22, 1.62], ["Se", -2.0, -1.95, 0.03], ["Se", -0.02, 0.01, 2.8], ["Se", 1.99, 1.98, -0.04], ["Mg", -2.27, -0.06, -1.77], ["Mg", 2.28, 0.04, -1.78], ["Se", 0.0, 0.02, -2.99], ["Zn", -4.05, 1.93, 1.36], ["Zn", 4.06, -1.95, 1.41], ["Mg", -1.99, 4.01, -1.52], ["Mg", -1.99, -4.04, -1.49], ["Mg", 1.98, -4.04, -1.52], ["Zn", 4.1, 2.04, 1.38]], "+1": [["Se", -2.07, 0.0, 1.46], ["Se", 0.03, -2.08, -1.47], ["Se", 2.1, 0.02, 1.44], ["Se", 0.01, 2.1, -1.45], ["Zn", -2.04, -2.09, 0.0], ["Zn", 2.09, -2.06, -0.02], ["Zn", -2.07, 2.09, 0.02], ["Zn", 2.1, 2.09, -0.02], ["Mg", 0.02, 0.02, 3.04], ["Mg", 0.0, 0.04, -3.05], ["Se", -4.05, -2.03, -1.38], ["Se", 2.03, -4.07, 1.36], ["Se", -4.06, 2.04, -1.39], ["Se", -2.0, -4.08, 1.4], ["Se", -2.01, 4.09, 1.4], ["Se", 2.03, 4.1, 1.36]], "0": [["Zn", 1.62, 1.81, 0.11], ["Se", 1.6, -0.85, 1.68], ["Se", -0.81, 1.68, -1.66], ["Se", -0.44, -2.35, -1.39], ["Se", -2.45, -0.39, 1.33], ["Zn", 1.64, -2.58, -0.01], ["Mg", -0.49, -0.47, 3.05], ["Mg", -0.57, -0.39, -3.08], ["Zn", -2.66, 1.71, -0.07], ["Zn", -2.53, -2.47, -0.04], ["Se", 3.67, 1.71, -1.38], ["Se", 1.66, 3.87, 1.44], ["Se", 3.64, -2.43, -1.4], ["Mg", 3.59, -0.33, -2.87], ["Mg", -0.44, 3.66, 2.84], ["Se", -2.53, 3.68, 1.38]]}}}, "notes": {"on all the methods": ["Charges from +6 to 0 were calculated, in a supercell of 48 atoms whose images lie 10.8 Å apart. There, at one mean-value k-point, away from Γ, VASP relaxed 166 defect structures with PBEsol, and then, with r²SCAN+rVV10, the best at each charge that the defect held. A relaxation stops, often at its first step in the second functional, once it is predicted to gain under 4 meV more in the first or 8 meV in the second (16 after its first step), and that gain is counted. One that runs out of steps may have up to 50 meV left. The size correction (after Kumagai and Oba) uses a static permittivity of 7.8 to 8.1 by axis. Of the structures in PBEsol, 96 began from random places, at charges of +3, +2, +1 and 0. An earlier best structure at each such charge was also relaxed further in PBEsol, towards a tolerance of 0.2 meV. Where PBEsol left other forms near the best there, the lowest few were relaxed in r²SCAN+rVV10 too. Last, nine in PBEsol began from the best structure of a nearby charge. That stage, with its finds carried to nearby charges, lowered the first supercell's own state by 0.31 eV at +1. Since the first supercell's size can decide between close structures, one more of them, at a charge of +2, was relaxed in r²SCAN+rVV10 in a larger one too. No clearly lower state came of that.", "Only its likeliest places and some random ones were calculated, so a lower one may have been missed.", "A guest that takes a host atom's site, and leaves that atom between the others, can count as this defect too, but the search often misses such forms. The values aren't compared with those of the two as separate defects, which may cost less.", "Only the nearest neighbours are listed, so longer bonds may be left out.", "Every value leaves out spin–orbit coupling, which in r²SCAN+rVV10 narrows the host's gap by 0.12 eV (5%).", "The host was relaxed with its symmetry kept. On a coarser k-mesh that both codes took, VASP's gap with the supercell's PAW files differs from our DFT code's in HSE06 by −0.015 eV (−0.5%), and in DD-RSH-CAM by −0.023 eV (−0.6%).", "DD-RSH-CAM's share of exact exchange comes from the electronic permittivity in r²SCAN, and wasn't made self-consistent. Fitted to the screening in the random-phase approximation on r²SCAN's bands, its inverse range is 1.19 Å⁻¹.", "The search can still miss a lower structure. In 91 settled defects of a random sample, twelve further random starting structures at each charge that they held lowered the least energy at some Fermi level by over 0.1 eV in 11, in r²SCAN's first supercell. The median of those falls was 0.4 eV (17% of the gap), and the largest 1.9 eV. Counting unstable charges too, 27 of 424 states fell by over 0.1 eV. This record's search had one more round than was tested there, and how often that still misses a structure wasn't measured.", "At a charge of +1, the search's last stage replaced its earlier state, for a gain of under 0.5 eV. That earlier state could still be the lower in a larger supercell or a hybrid.", "To scale any error here, 0.1 eV is 3.4% of this crystal's gap in HSE06. The tests and other runs of ours that the methods' notes cite mostly used earlier builds of the programs."], "on r²SCAN+rVV10": ["Aligned by the mean electrostatic potential, HSE06's valence-band top lies 0.35 eV below r²SCAN+rVV10's, and its conduction-band bottom 0.18 eV above r²SCAN+rVV10's, whose gap is 2.42 eV with the supercell's settings. Unless it is said below, a deep level stays put while those edges move, so its depth changes by that edge's shift.", "With r²SCAN+rVV10, VASP also relaxed the states that are stable or nearly so in a larger supercell, of 96 atoms whose images lie 14.2 Å apart, and corrected them likewise. That changed their energies by +0.02 eV at +3, +0.05 eV at +2, +0.01 eV at +1 and −0.01 eV at 0. The results include those changes, while the structures and the relaxation that follows a capture are the first cell's. Any other charge takes the change of the nearest one that was repeated. Counting from the valence-band top, the first cell alone gave (+3/+2) at 0.03 eV; (+2/+1) at 0.84 eV; (+1/0) at 2.87 eV.", "At a charge of +3, with three unpaired electrons and 91% of the atoms' spin on one Cr, it has 6 Se at 2.66 to 2.80 Å, 2 Zn at 2.82 Å and 2 Mg at 2.93 Å. At a charge of +2, with four unpaired electrons and 97% of the atoms' spin on one Cr, it has 6 Se at 2.66 to 2.99 Å, 2 Zn at 2.74 Å and 2 Mg at 2.89 Å. At a charge of +1, with five unpaired electrons and 95% of the atoms' spin on one Cr, it has 4 Se at 2.54 Å, 4 Zn at 2.92 to 2.97 Å and 2 Mg at 3.05 Å. At a charge of 0, with four unpaired electrons and 93% of the atoms' spin on one Cr, it has 2 Zn at 2.43 to 3.06 Å, 4 Se at 2.47 to 2.81 Å and 1 Mg at 3.12 Å.", "At a charge of +2 the defect can capture an electron from the conduction-band bottom, which frees 2.14 eV. The atoms then rearrange, by 18.9 amu^½ Å in mass-weighted distance, and give 0.67 eV to phonons, so the emission peaks at 1.47 eV. Of that relaxation, 0.11 eV is the correction for the cell's size, mostly for the ions' polarisation beyond it. The motion and its forces are only those within the cell. An atom moves by 1.5 Å or more, even to the nearest copy of the final structure. Any error in HSE06's gap passes into these energies. So this capture's relaxation probably includes a step from one well to another, which one pair of parabolas doesn't describe, and no phonon energy, Huang–Rhys factor, barrier or width is given. This isn't the light of a transition within Cr's own d or f shells, which wasn't calculated. In our tests of an earlier version of this method in GaN, emission peaks were 0.15 to 0.9 eV too low, or 4 to 26% of its gap.", "Where Cr has a partly filled d or f shell, its levels are less sure, since r²SCAN misplaces such a shell. No run was made at a negative charge, since the search stops where PBEsol shows no level of the defect's own for more electrons, so such a state isn't ruled out. That near the valence-band top, and at so high a charge, (+3/+2) may not lie in the gap at all, given the error of the correction for the cell's size.", "No formation energy is given at a charge of +6, where the spin that lay lowest in PBEsol had some of its charge in a band, so that the one that was kept may be an excited state.", "With the Fermi level less than 0.42 eV above the valence-band top its energy is below zero, so it would form until it had pushed the Fermi level back.", "At a charge of +4, where it isn't stable, the last carriers may be the band's own, which only so small a cell holds near the defect. The size correction reaches 3.5 eV in the first supercell, so the energy at a charge of +4 and +3 is less sure. The level (+3/+2) lies inside r²SCAN's own valence band, and would leave the gap if it moved with that edge to HSE06's. HSE06 often makes so wide a gap too narrow, by a few tenths of an eV or, in the widest, by over 2 eV, so levels may lie further from one edge or both than is given, and one just inside the true gap may be missed. The edges' error also passes into the formation energies of charged states, and of those with a shallow or localised carrier.", "The chemical potentials rest on energies at 0 K in r²SCAN+rVV10, by our DFT code, of the elements, the host and any competing phases, each relaxed within its symmetry and searched for lower magnetic states in small cells. Those phases were picked from lists of known and predicted crystals by earlier calculations and learned potentials' estimates, so one may have been missed. Unmeasured cells that seem to be only the host with a little of the guest weren't counted."], "on HSE06": ["Our DFT code then relaxed the perfect cell and seven of the defect's structures in HSE06, on the same lattice but without dispersion forces. The perfect cell's atoms moved by up to 0.01 Å, which gained 0.00 eV, and the defect's structures were given the same moves beforehand. The valence-band top and the gap of 2.94 eV are HSE06's by our DFT code for the crystal's own cell, whose atoms were relaxed likewise, but on a k-mesh and with its symmetry kept. That hardly changed the gap.", "At each structure's end our DFT code searched for a lower electronic state, with the net spin free. The atoms were held in that search, so it can miss a state that is lower only once they have moved. At a charge of +6 it found a state 0.41 eV lower, with a net moment of 0.0 μB, which isn't counted, since a carrier is in a band or a wide orbital there, which gains too much by exchange with itself in so small a cell.", "With r²SCAN+rVV10, VASP also relaxed the states that are stable or nearly so in a larger supercell, of 96 atoms whose images lie 14.2 Å apart, and corrected them likewise. That changed their energies by +0.02 eV at +3, +0.05 eV at +2, +0.01 eV at +1 and −0.01 eV at 0. HSE06 wasn't run in that cell, and its energies at those charges are given the same changes. Any other charge takes the change of the nearest one that was repeated.", "As the Fermi level rises through the gap, the defect's charge goes from +2 to +1, then 0. (+2/+1) lies 0.89 eV above the valence-band top and 2.05 eV below the conduction-band bottom. (+1/0) isn't settled: at a charge of 0, a further electron may well be held like the one before it, but this method can't show by how much. It isn't known whether the defect can turn negative.", "Counting from the valence-band top, the study from r²SCAN+rVV10's energies, in the same gap, has (+3/+2) at 0.05 eV; (+2/+1) at 0.80 eV; (+1/0) at 2.86 eV.", "At a charge of +2, with four unpaired electrons and 92% of the atoms' spin on one Cr, it has 6 Se at 2.64 to 2.97 Å, 2 Zn at 2.77 Å and 2 Mg at 2.89 Å. At a charge of +1, with five unpaired electrons and 83% of the atoms' spin on one Cr, it has 4 Se at 2.55 Å, 4 Zn at 2.95 to 2.98 Å and 2 Mg at 3.04 Å.", "The defect's own relaxation in HSE06 gained 0.09 eV at +6, 0.01 eV at +4, 0.01 eV at +3, 0.01 eV at +2, 0.01 eV at +1 and 0.02 eV at 0.", "At a charge of +2 the defect can capture an electron from the conduction-band bottom, which frees 2.05 eV. The atoms then rearrange, by 19.0 amu^½ Å in mass-weighted distance, and give 0.71 eV to phonons, so the emission peaks at 1.34 eV. Of that relaxation, 0.13 eV is the correction for the cell's size, mostly for the ions' polarisation beyond it. The motion and its forces are only those within the cell. An atom moves by 1.5 Å or more, even to the nearest copy of the final structure. Any error in HSE06's gap passes into these energies. So this capture's relaxation probably includes a step from one well to another, which one pair of parabolas doesn't describe, and no phonon energy, Huang–Rhys factor, barrier or width is given. This isn't the light of a transition within Cr's own d or f shells, which wasn't calculated. This hybrid's light, as it's calculated here, wasn't checked against measurement.", "Where Cr has a partly filled d or f shell, its levels are less sure, since its starting structures and spins come from semilocal functionals, and a hybrid too can misplace such a shell.", "These further numbers aren't settled. By HSE06's own states, at +6, +4, +3, +2, +1 and 0, (+1/0) lies 0.11 eV inside the conduction band.", "HSE06 often makes so wide a gap too narrow, by a few tenths of an eV or, in the widest, by over 2 eV, so levels may lie further from one edge or both than is given, and one just inside the true gap may be missed."], "on DD-RSH-CAM": ["Our DFT code then relaxed the perfect cell and seven of the defect's structures in DD-RSH-CAM, on the same lattice but without dispersion forces. The perfect cell's atoms moved by up to 0.02 Å, which gained 0.04 eV, and the defect's structures were given the same moves beforehand. The valence-band top and the gap of 3.75 eV are DD-RSH-CAM's by our DFT code for the crystal's own cell, whose atoms were relaxed likewise, but on a k-mesh and with its symmetry kept. That widened the gap by 0.01 eV. DD-RSH-CAM's share of exact exchange falls from 100% at short range to 19% at long range, which is the inverse of the crystal's electronic permittivity, and is half way between at 0.4 Å.", "At each structure's end our DFT code searched for a lower electronic state, with the net spin free. The atoms were held in that search, so it can miss a state that is lower only once they have moved. For the states that count it found none more than 0.03 eV lower.", "With r²SCAN+rVV10, VASP also relaxed the states that are stable or nearly so in a larger supercell, of 96 atoms whose images lie 14.2 Å apart, and corrected them likewise. That changed their energies by +0.02 eV at +3, +0.05 eV at +2, +0.01 eV at +1 and −0.01 eV at 0. DD-RSH-CAM wasn't run in that cell, and its energies at those charges are given the same changes. Any other charge takes the change of the nearest one that was repeated.", "As the Fermi level rises through the gap, the defect's charge goes from +2 to +1, then 0. (+2/+1) lies 1.61 eV above the valence-band top and 2.14 eV below the conduction-band bottom. (+1/0) isn't settled: at a charge of 0, a further electron may well be held like the one before it, but this method can't show by how much. It isn't known whether the defect can turn negative.", "Counting from the valence-band top, the study from r²SCAN+rVV10's energies, in HSE06's gap of 2.9 eV, has (+3/+2) at 0.05 eV; (+2/+1) at 0.80 eV; (+1/0) at 2.86 eV. That puts (+3/+2) 2.89 eV, (+2/+1) 2.14 eV and (+1/0) 0.09 eV below HSE06's conduction-band bottom.", "At a charge of +2, with four unpaired electrons and 94% of the atoms' spin on one Cr, it has 6 Se at 2.65 to 2.94 Å, 2 Zn at 2.80 Å and 2 Mg at 2.89 Å. At a charge of +1, with five unpaired electrons and 86% of the atoms' spin on one Cr, it has 4 Se at 2.55 Å, 4 Zn at 2.96 to 2.99 Å and 2 Mg at 3.04 Å.", "In DD-RSH-CAM some of the charge is in a band at a charge of +6, so that state is left out.", "The defect's own relaxation in DD-RSH-CAM gained 0.02 eV at +4, 0.03 eV at +3, 0.02 eV at +2, 0.02 eV at +1 and 0.03 eV at 0.", "At a charge of +2 the defect can capture an electron from the conduction-band bottom, which frees 2.14 eV. The atoms then rearrange, by 19.2 amu^½ Å in mass-weighted distance, and give 0.64 eV to phonons, so the emission peaks at 1.50 eV. Of that relaxation, 0.13 eV is the correction for the cell's size, mostly for the ions' polarisation beyond it. The motion and its forces are only those within the cell. An atom moves by 1.5 Å or more, even to the nearest copy of the final structure. Any error in DD-RSH-CAM's gap passes into these energies. So this capture's relaxation probably includes a step from one well to another, which one pair of parabolas doesn't describe, and no phonon energy, Huang–Rhys factor, barrier or width is given. This isn't the light of a transition within Cr's own d or f shells, which wasn't calculated. This hybrid's light, as it's calculated here, wasn't checked against measurement.", "Where Cr has a partly filled d or f shell, its levels are less sure, since its starting structures and spins come from semilocal functionals, and a hybrid too can misplace such a shell.", "These further numbers aren't settled. By DD-RSH-CAM's own states, at +6, +4, +3, +2, +1 and 0, (+1/0) lies 0.04 eV inside the conduction band."]}, "run_times": ["HSE06 single point, with a search for lower states, in our DFT code, 2 runs (48 to 49 atoms): 342 to 362 s each on 8 vCPUs (Intel Xeon).", "HSE06 relaxation, with a search for lower states, in our DFT code, 9 runs (48 to 49 atoms): 229 to 1,523 s each on 8 vCPUs (AMD EPYC, Intel Xeon).", "HSE06 band edges of the host in our DFT code, 2 runs (4 atoms): 8 s each on 16 vCPUs (AMD EPYC).", "HSE06 relaxation of the host's own cell in our DFT code (4 atoms): 27 s on 8 vCPUs (Intel Xeon).", "DD-RSH-CAM single point, with a search for lower states, in our DFT code, 2 runs (48 to 49 atoms): 357 to 494 s each on 8 vCPUs (AMD EPYC, Intel Xeon).", "DD-RSH-CAM relaxation, with a search for lower states, in our DFT code, 9 runs (48 to 49 atoms): 247 to 1,925 s each on 8 vCPUs (AMD EPYC, Intel Xeon).", "DD-RSH-CAM band edges of the host in our DFT code, 2 runs (4 atoms): 10 to 22 s each on 16 vCPUs (AMD EPYC, Intel Xeon).", "DD-RSH-CAM relaxation of the host's own cell in our DFT code (4 atoms): 16 s on 8 vCPUs (Intel Xeon).", "HSE06 single point of a reference in our DFT code (2 atoms): 29 s on 8 vCPUs (AMD EPYC).", "r²SCAN+rVV10 single point, with a search for lower states, in our DFT code, 5 runs (48 to 49 atoms): 64 to 158 s each on 8 vCPUs (AMD EPYC, Intel Xeon).", "r²SCAN+rVV10 single point of a reference in our DFT code (2 atoms): 6 s on 8 vCPUs (AMD EPYC)."]}